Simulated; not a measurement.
{"material": "amorphous SiO₂/largely crystalline HfO₂ with an oxide layer of 50% Yb and 50% Zr, at 3.6×10¹⁴ cations/cm²", "family": "thinner and thicker dipole layers between amorphous silica and largely crystalline hafnia", "design": {"dopant": "Zr", "codopant": "Yb", "share": 50, "cations": 4}, "added_cations_1e14_per_cm2": {"Yb": 1.81, "Zr": 1.81}, "method": "Learned potentials made this structure. NEP89 quenched the two films, and PET-MAD relaxed them, and then, with every mass set to 25 u, melted the middle of the stack at 5000 K, held it at 3200 K for 4.5 ps, cooled it to 1400 K in 9 ps and then to 100 K, and relaxed it. r²SCAN in VASP at 420 eV (PAW, Γ point, dipole correction) then relaxed it for up to 12 steps, towards 0.12 eV/Å. Atoms tagged 0 stayed where the potentials put them, and those tagged 2 moved as one body. A threshold shift is the vacuum step of a blank, which is the same stack with a layer of HfO₂, less this stack's. The learned potential is poor for open 4f shells, so it melted Lu in place of Yb, and only the DFT relaxation tells the two apart. There Yb is trivalent, with its 4f electrons held in the core, so their levels are left out of the gap. Our DFT code has no PAW file of Eu, Gd or Yb with 4f in the core, so VASP calculated these cells. The undoped ones are our DFT code's. The blank's layer has as many cations as this one. What HSE06 adds to the blank is taken from a blank with eight. No cell was tested for whether bonds still join the silica to the hafnia.", "check_against_measurements": "At this dose the method failed its check. With La, Al and Y, mean shifts from the blank were 0.165 V off, where predicting no shift gives 0.166, though the three came out in the measured order. From the stack with no layer, which wasn't the check's zero, they were 0.05 V off. The measured values were interpolated or scaled from other doses, and the other elements and quantities are unchecked at this one. No measured shift was compared for Yb. No measured shift was compared for Zr.", "limits": "There is no silicon channel, gate metal or fixed charge, and the layer was put at the interface by hand. The potentials have no explicit long-range electrostatics. PET-MAD's energies favour large dipoles more than r²SCAN's do, so it probably exaggerates differences between layers. The slab's free faces can set its gap. The melt's height is fixed by an assumed volume for each oxide, which the added thickness mostly repeats.", "note": "This is one small glass. Its step scatters from glass to glass by 0.6 to 1.2 V, depending on the layer, so only the mean of many is a prediction. A state's shares are of its weight inside VASP's PAW spheres, and another division would give other shares.", "zero_of_the_shifts": "The blank only adds HfO₂ to HfO₂, which should shift nothing, yet its vacuum step lies 0.21 ± 0.05 V from that of the stack with no layer, for an unknown cause. So the zero of these shifts is unsure by about that much, and those from the blank were mostly more negative than the measured ones. This layer's mean shift is negative from the blank and positive from the stack with no layer, so the calculation doesn't show which way it moves a threshold.", "threshold_shift_of_all_cells_V": {"mean": -0.121, "standard_error": 0.069, "cells": 128, "mean_from_the_stack_with_no_layer": 0.092}, "r2SCAN": {"vacuum_step_hafnia_less_silica_eV": -0.94, "slab_gap_eV": 4.28, "highest_filled_state_shares": {"O": 0.84, "Si": 0.0, "Hf": 0.08, "Zr": 0.0, "Yb": 0.08}, "lowest_empty_state_shares": {"O": 0.15, "Si": 0.0, "Hf": 0.83, "Zr": 0.03, "Yb": 0.0}, "threshold_shift_V": -0.571, "largest_force_left_eV_per_angstrom": 0.207, "dopants": {"Yb": {"effective_coordination_number": 5.45, "oxygen_bond_angstrom": 2.226, "share_of_its_oxygens_on_Si": 0.6, "share_of_its_oxygens_on_Hf": 0.5}, "Zr": {"effective_coordination_number": 4.76, "oxygen_bond_angstrom": 2.039, "share_of_its_oxygens_on_Si": 0.73, "share_of_its_oxygens_on_Hf": 0.36}}, "Si_O_Si_bridges": 42, "oxygens_on_one_Si": 12, "O_O_bonds": 0}, "structure_from_the_learned_potentials": {"cell_angstrom": [10.5, 10.5, 28.0], "elements": "O O O O O O Si O Si Si Si O O O O O Si Si Si O O O O O O Si Si Si O O O Si O O O O Si O O O O Si O O O O Si Si O O Si Si O O Si O O O O O Si Si Si Si O O O Si O O O Si O O Hf O O Hf O Hf O O O Hf O Hf O O O O Hf O Hf Hf Hf Hf O O O O O O Hf O O O Hf O Hf O O O O Hf O O Hf Hf O O O Hf O O Hf O Hf O O O Hf Hf O O O Hf Hf O O O O Hf O O Zr Yb Zr O O O O O O Yb O", "tags": "10111001101101000101001001100010000101111001000010001111001111100101010121112212222122111221211121121122211112112222121221122112211122122111222111111111111", "positions_angstrom": [[8.013, 2.736, 9.79], [5.072, 6.774, 6.503], [5.143, 6.687, 10.049], [7.26, 5.285, 9.471], [1.215, 8.125, 11.938], [7.881, 7.636, 6.166], [1.552, 8.604, 6.508], [7.588, 7.467, 10.784], [4.029, 5.541, 9.844], [4.148, 9.952, 6.341], [8.37, 0.058, 11.847], [2.889, 5.486, 13.957], [2.979, 3.093, 6.41], [6.268, 2.238, 14.808], [3.766, 5.393, 8.233], [9.77, 1.144, 8.598], [4.413, 2.364, 6.642], [7.621, 7.608, 12.389], [8.202, 1.289, 9.001], [4.29, 4.128, 10.509], [1.189, 4.68, 7.992], [5.832, 3.13, 6.334], [2.051, 10.49, 12.212], [2.469, 7.542, 7.373], [9.342, 5.638, 5.445], [1.398, 6.68, 11.291], [3.425, 0.829, 11.974], [9.357, 4.074, 5.891], [6.7, 7.83, 8.357], [0.802, 9.751, 7.372], [0.95, 6.793, 9.76], [0.252, 5.694, 8.853], [4.373, 0.968, 5.793], [9.897, 6.681, 7.853], [2.63, 5.498, 5.91], [8.975, 6.877, 12.983], [3.447, 0.871, 8.795], [7.9, 1.199, 12.887], [0.787, 9.825, 9.921], [8.512, 4.543, 11.775], [9.808, 4.461, 14.087], [7.42, 2.819, 6.614], [1.883, 1.278, 8.612], [4.815, 4.721, 15.477], [0.444, 3.66, 5.804], [4.423, 2.023, 8.23], [1.805, 4.212, 6.535], [0.62, 0.262, 8.611], [2.961, 2.352, 12.356], [3.784, 10.035, 7.933], [9.432, 7.019, 6.312], [6.34, 7.835, 6.78], [4.642, 0.323, 12.894], [9.832, 4.688, 9.669], [6.698, 6.803, 9.624], [2.907, 6.037, 11.068], [8.34, 2.939, 5.205], [7.462, 1.465, 7.547], [6.556, 8.745, 15.384], [3.77, 0.676, 10.371], [5.882, 3.797, 14.548], [9.583, 5.333, 12.781], [3.641, 5.962, 15.275], [3.541, 6.37, 6.958], [8.438, 3.956, 7.29], [7.933, 0.229, 10.24], [2.795, 9.296, 5.636], [8.354, 4.275, 10.157], [5.598, 9.187, 6.216], [9.923, 10.164, 12.026], [0.24, 7.899, 5.769], [0.878, 9.669, 11.526], [7.77, 3.095, 20.776], [3.542, 3.017, 17.307], [2.164, 6.544, 18.609], [3.096, 5.854, 16.826], [7.769, 10.096, 20.777], [3.931, 1.341, 21.274], [8.668, 3.33, 16.934], [1.266, 6.59, 22.369], [7.814, 1.343, 22.734], [10.298, 6.592, 20.975], [10.297, 3.092, 20.977], [7.546, 3.131, 18.645], [2.561, 4.841, 22.745], [1.266, 3.09, 22.369], [8.451, 6.787, 16.875], [6.36, 1.408, 19.086], [8.905, 1.43, 18.984], [7.813, 4.842, 22.732], [6.52, 3.09, 22.363], [3.634, 8.164, 18.701], [9.183, 4.841, 21.261], [2.1, 3.018, 18.687], [4.843, 4.702, 17.643], [7.488, 10.216, 18.657], [0.12, 1.34, 22.79], [0.697, 3.101, 17.163], [3.664, 10.22, 17.078], [5.374, 1.34, 22.795], [6.026, 3.097, 17.281], [5.85, 6.541, 17.177], [1.266, 10.09, 22.369], [0.119, 4.842, 22.791], [2.52, 6.594, 20.788], [6.389, 4.881, 19.0], [10.124, 4.778, 17.423], [6.358, 8.479, 18.666], [4.874, 1.432, 17.668], [10.296, 10.09, 20.978], [1.083, 8.286, 18.971], [3.629, 1.255, 19.208], [5.044, 10.09, 20.982], [6.52, 6.589, 22.363], [2.561, 1.344, 22.746], [5.373, 8.339, 22.794], [5.046, 8.666, 17.058], [9.184, 1.341, 21.262], [1.169, 1.221, 18.779], [2.518, 3.095, 20.786], [7.771, 6.594, 20.776], [7.395, 6.662, 18.657], [1.061, 4.825, 18.923], [2.561, 8.343, 22.743], [3.933, 8.34, 21.272], [8.871, 8.252, 19.149], [10.086, 8.341, 17.543], [5.373, 4.84, 22.794], [7.812, 8.342, 22.731], [7.212, 4.681, 14.804], [2.267, 9.996, 18.582], [10.173, 1.173, 17.202], [0.119, 8.339, 22.791], [5.044, 3.09, 20.982], [0.577, 6.589, 17.12], [6.52, 10.089, 22.364], [9.184, 8.34, 21.261], [6.129, 10.462, 17.046], [8.837, 9.991, 17.212], [9.821, 1.362, 15.335], [5.045, 6.59, 20.98], [3.931, 4.84, 21.273], [2.518, 10.096, 20.787], [3.594, 4.92, 19.186], [6.758, 6.795, 15.257], [8.609, 2.803, 14.608], [3.476, 4.212, 12.375], [5.247, 3.956, 13.089], [0.844, 9.901, 17.055], [0.571, 5.55, 12.088], [8.909, 4.914, 19.041], [4.442, 7.374, 15.29], [7.564, 9.266, 12.558], [6.312, 0.148, 14.062], [6.435, 6.996, 13.254]]}, "structure_after_r2SCAN": {"cell_angstrom": [10.5, 10.5, 28.0], "elements": "O O O O O O Si O Si Si Si O O O O O Si Si Si O O O O O O Si Si Si O O O Si O O O O Si O O O O Si O O O O Si Si O O Si Si O O Si O O O O O Si Si Si Si O O O Si O O O Si O O Hf O O Hf O Hf O O O Hf O Hf O O O O Hf O Hf Hf Hf Hf O O O O O O Hf O O O Hf O Hf O O O O Hf O O Hf Hf O O O Hf O O Hf O Hf O O O Hf Hf O O O Hf Hf O O O O Hf O O Zr Yb Zr O O O O O O Yb O", "tags": "10111001101101000101001001100010000101111001000010001111001111100101010121112212222122111221211121121122211112112222121221122112211122122111222111111111111", "positions_angstrom": [[8.052, 2.717, 9.83], [5.072, 6.774, 6.503], [5.178, 6.6, 10.058], [7.307, 5.255, 9.572], [1.065, 8.107, 11.956], [7.881, 7.636, 6.166], [1.552, 8.604, 6.508], [7.657, 7.522, 10.693], [3.98, 5.548, 9.839], [4.148, 9.952, 6.341], [8.307, 0.059, 11.766], [2.635, 5.488, 13.687], [2.979, 3.093, 6.41], [6.124, 2.327, 14.503], [3.766, 5.393, 8.233], [9.77, 1.144, 8.598], [4.413, 2.364, 6.642], [7.559, 7.645, 12.294], [8.202, 1.289, 9.001], [4.009, 4.056, 10.377], [1.189, 4.68, 7.992], [5.832, 3.13, 6.334], [2.032, 10.39, 12.202], [2.469, 7.542, 7.373], [9.342, 5.638, 5.445], [1.362, 6.69, 11.301], [3.388, 0.749, 11.972], [9.357, 4.074, 5.891], [6.7, 7.83, 8.357], [0.802, 9.751, 7.372], [0.929, 6.794, 9.762], [0.252, 5.694, 8.853], [4.373, 0.968, 5.793], [9.897, 6.681, 7.853], [2.63, 5.498, 5.91], [8.881, 6.905, 12.958], [3.447, 0.871, 8.795], [7.788, 1.248, 12.699], [0.777, 9.803, 9.903], [8.608, 4.41, 11.893], [9.754, 4.684, 14.292], [7.42, 2.819, 6.614], [1.883, 1.278, 8.612], [4.746, 4.993, 15.09], [0.444, 3.66, 5.804], [4.423, 2.023, 8.23], [1.805, 4.212, 6.535], [0.62, 0.262, 8.611], [2.844, 2.243, 12.357], [3.784, 10.035, 7.933], [9.432, 7.019, 6.312], [6.34, 7.835, 6.78], [4.596, 0.256, 12.896], [9.857, 4.682, 9.702], [6.721, 6.78, 9.617], [2.886, 6.114, 11.04], [8.34, 2.939, 5.205], [7.462, 1.465, 7.547], [6.36, 8.658, 15.114], [3.751, 0.644, 10.368], [5.733, 3.867, 14.228], [9.568, 5.408, 12.868], [3.392, 6.104, 14.928], [3.541, 6.37, 6.958], [8.438, 3.956, 7.29], [7.878, 0.18, 10.159], [2.795, 9.296, 5.636], [8.407, 4.24, 10.232], [5.598, 9.187, 6.216], [9.869, 10.212, 11.963], [0.24, 7.899, 5.769], [0.813, 9.656, 11.51], [7.451, 3.16, 20.262], [3.288, 3.122, 16.801], [1.828, 6.632, 18.144], [2.831, 5.901, 16.44], [7.45, 10.162, 20.263], [3.612, 1.407, 20.76], [8.442, 3.253, 16.479], [0.946, 6.656, 21.855], [7.494, 1.409, 22.22], [9.978, 6.658, 20.461], [9.978, 3.158, 20.463], [7.282, 3.204, 18.162], [2.241, 4.906, 22.231], [0.947, 3.156, 21.855], [8.131, 6.734, 16.412], [6.063, 1.454, 18.543], [8.611, 1.483, 18.528], [7.494, 4.908, 22.218], [6.201, 3.155, 21.849], [3.322, 8.256, 18.258], [8.864, 4.907, 20.747], [1.821, 3.127, 18.167], [4.571, 4.79, 17.258], [7.207, 10.306, 18.139], [-0.2, 1.406, 22.276], [0.459, 3.173, 16.636], [3.4, 10.307, 16.649], [5.054, 1.405, 22.281], [5.756, 3.221, 16.84], [5.509, 6.646, 16.852], [0.947, 10.155, 21.856], [-0.2, 4.907, 22.277], [2.2, 6.66, 20.274], [6.108, 4.949, 18.581], [9.851, 4.845, 16.794], [6.084, 8.618, 18.163], [4.585, 1.532, 17.156], [9.977, 10.156, 20.464], [0.774, 8.383, 18.498], [3.337, 1.361, 18.7], [4.725, 10.156, 20.468], [6.201, 6.655, 21.849], [2.241, 1.41, 22.232], [5.054, 8.405, 22.28], [4.751, 8.746, 16.601], [8.864, 1.407, 20.748], [0.882, 1.328, 18.284], [2.199, 3.161, 20.272], [7.452, 6.66, 20.262], [7.109, 6.73, 18.211], [0.749, 4.912, 18.346], [2.242, 8.408, 22.229], [3.613, 8.406, 20.758], [8.574, 8.309, 18.637], [9.835, 8.45, 17.064], [5.054, 4.906, 22.28], [7.493, 8.408, 22.217], [7.099, 4.711, 14.402], [1.978, 10.096, 18.103], [9.905, 1.292, 16.744], [-0.2, 8.405, 22.277], [4.725, 3.156, 20.468], [0.285, 6.709, 16.615], [6.201, 10.155, 21.85], [8.865, 8.406, 20.747], [5.853, 10.612, 16.4], [8.563, 10.082, 16.71], [9.626, 1.404, 14.856], [4.725, 6.655, 20.466], [3.612, 4.906, 20.759], [2.199, 10.162, 20.273], [3.257, 4.956, 18.722], [6.521, 6.711, 14.987], [8.44, 2.866, 14.178], [3.234, 4.118, 12.226], [5.069, 4.011, 12.788], [0.571, 9.995, 16.599], [0.508, 5.549, 12.079], [8.618, 4.966, 18.482], [4.062, 7.563, 14.938], [7.534, 9.282, 12.515], [6.283, 0.152, 14.055], [6.291, 6.986, 12.972]]}, "run_times": ["melt and quench of 2 cells with the learned potential PET-MAD, 64 runs (155 atoms): 2,494 to 3,785 s each on 4 vCPUs (AMD EPYC, Intel Xeon).", "r²SCAN relaxation in VASP, 128 runs (155 atoms): 905 to 5,719 s each on 16 vCPUs (AMD EPYC, Intel Xeon).", "HSE06 single point in VASP, 4 runs (155 atoms): 1,157 to 1,692 s each on 16 vCPUs (AMD EPYC, Intel Xeon)."]}